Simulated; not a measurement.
{"formula": "TmAgTe2", "space_group": "P-42_1m", "property": "electronic permittivity and Born charges", "method": {"name": "HSE06 perturbation theory, with the ions held, on the structure from r²SCAN+rVV10", "program": "our DFT code", "known_error": "In our tests of HSE06 on 19 crystals without moments, the electronic permittivity was typically 2% from the measured one, and at worst 35% too low, but no tested crystal had 4f in the core."}, "notes": ["The indices and the reflectance, at normal incidence, hold well below the gap and above the vibrations, and the polarisability is by Clausius and Mossotti's relation. A single permittivity is a mean over directions, and the single index and the reflectance follow from the mean electronic permittivity. The principal indices are listed lowest first, and the birefringence is their spread.", "Tensors have x along a and y in the plane of a and b, and a Born tensor is that of the atom at its site's listed position, with a row for each direction of the field.", "The structure's stability wasn't tested in HSE06.", "The values leave out spin–orbit coupling.", "The remaining notes are on the crystal's structure and ground state.", "Tm is calculated as trivalent, with its 4f electrons held in the core, so their moment and levels are left out. Its PAW file is pslibrary's, regenerated with an added f projector that was set by agreement with VASP.", "Tm's empty 4f level may really lie below the conduction band, and narrow the gap.", "r²SCAN+rVV10 puts Cu's and Ag's filled d levels too high, so such a compound's gap is typically 0.6 to 1.1 eV too narrow, and can close.", "The ground state's values with spin–orbit coupling are our DFT code's without it, plus the changes that VASP finds in r²SCAN, since our DFT code can't add it with our PAW files that hold 4f electrons in the core."], "caution": "Some of these results are doubtful; see the notes after them.", "structure": {"cell": {"a": 7.041, "c": 4.57}, "sites": [["Ag", "2a", 0, 0, 0], ["Tm", "2c", 0, 0.5, 0.1973], ["Te", "4e", 0.2023, 0.7023, 0.7096]], "relaxed_in": "r²SCAN+rVV10", "starting_structure": "a calculated one from the Materials Project"}, "values": {"electronic_permittivity": 9.24, "refractive_index": 3.04, "principal_refractive_indices": [2.953, 3.082, 3.082], "birefringence": 0.13, "reflectance_below_the_gap": 0.255, "electronic_polarisability_Å3_per_formula_unit": 19.8, "electronic_permittivity_tensor": [[9.5, 0, 0], [0, 9.5, 0], [0, 0, 8.72]], "born_charges_e": [{"site": "Ag", "mean": 0.96, "tensor": [[1.09, 0.08, 0], [-0.08, 1.09, 0], [0, 0, 0.71]]}, {"site": "Tm", "mean": 4.2, "tensor": [[4.11, -0.29, 0], [-0.29, 4.11, 0], [0, 0, 4.38]]}, {"site": "Te", "mean": -2.58, "tensor": [[-2.6, -0.91, -0.1], [-0.91, -2.6, -0.1], [0.01, 0.01, -2.55]]}]}, "ground_state": {"method": "r²SCAN+rVV10", "program": "our DFT code", "energy_above_hull_meV_per_atom": 0, "magnetic_order_without_4f_moments": "none"}, "repeats": [{"of": "the electrons' response", "report": ["Electronic permittivity: no result. By our estimate, VASP's finite fields in HSE06 would take longer for this cell and gap than we allow."]}], "notes_on_the_results": {"notes": ["Our DFT code puts the error of ε∞ from its k-points at 0.11, or 1.2% of its mean, which is within the 5% that we allow.", "Where the gap without exact exchange is narrow or closed, as it is here, HSE06's electronic permittivity can be far off."]}, "run_times": {"this_property": ["Our DFT code, HSE06 single point (8 atoms, 45 k-points): 47 s on 16 vCPUs (AMD EPYC).", "Our DFT code, HSE06 DFPT permittivity and Born charges with their ground state (8 atoms, 45 k-points, 768-point k-mesh for the field's response in a reduced basis, 12-point k-mesh for the exact exchange in that response): 9.3 min on 32 vCPUs (AMD EPYC).", "Together these used 5.2 vCPU-hours."]}}